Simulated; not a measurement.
{"formula": "Cu2SF", "space_group": "Imma", "property": "orbital make-up of the electronic states", "method": {"name": "r²SCAN, with Löwdin's projections of the states", "program": "our DFT code", "known_error": "In our tests on 61 crystals, our DFT code and VASP agreed within 0.05 eV on a centre and 1 point on a share nine times in ten, but another choice of orbitals often changes a share by 10 to 60% of itself, and typically moves a centre by 0.1 eV, or by 0.3 for an early metal's d and 0.7 for a metal's p."}, "notes": ["Our DFT code projects the states on free atoms' orbitals, made orthogonal by Löwdin's method, and our own script averages over energy, so counts and shares are approximate.", "A shell's centre is the mean energy of the middle 80% of its filled states, over all its element's atoms, and its marks are the means around their 10% and 90% points. Its count includes its share of the bonds, so a formally empty shell has one too.", "What a shell has below the lowest energy that is counted, as in the 2s bands of N, O and F, is left out, so its count can be short.", "Energies are from the Fermi level, and states are counted down to −12 eV. A shell may have gaps between its marks, so its centre is a mean and needn't be a level. Weight in a distant band can pull a mark far out, and the centre too.", "Densities of states are of both spins, and are converged to about 5%, except beside narrow peaks and in dips. Those at the Fermi level are averaged over about 0.1 eV, so beside a steep edge they take in its tail.", "The rest of the states lies in shells that aren't named, such as most elements' outer s, or in no orbital, as between the atoms. Most metals' empty p shells aren't projected on, so their neighbours' counts and shares take in part of that weight."], "values": {"filled_shells": {"Cu 3d": {"electrons_per_atom": 9.6, "centre_eV": -2.2, "lower_mark_eV": -4.5, "upper_mark_eV": -1.1}, "S 3p": {"electrons_per_atom": 4.8, "centre_eV": -4.43, "lower_mark_eV": -6.6, "upper_mark_eV": -0.9}, "F 2p": {"electrons_per_atom": 5.7, "centre_eV": -5.02, "lower_mark_eV": -6.4, "upper_mark_eV": -2.4}}, "states_at_the_fermi_level_per_eV_per_atom": 0.45, "mean_states_per_eV_per_atom_in_ranges_from_the_fermi_level": {"−1.5 to 0 eV": 0.8, "−0.3 to 0 eV": 0.46, "0 to 0.3 eV": 0.46, "0 to 1.5 eV": 0.17}, "shares_at_the_fermi_level_percent": {"Cu 3d": 54, "S 3p": 35, "F 2p": 6, "the rest": 5}, "states_at_the_fermi_level_per_eV_per_atom_of_its_element": {"Cu 3d": 0.48, "S 3p": 0.63, "F 2p": 0.11}}, "structure": {"cell": {"a": 3.981, "b": 4.771, "c": 11.691}, "sites": [["Cu", "4e", 0, 0.25, 0.1004], ["Cu", "4e", 0, 0.25, 0.6902], ["S", "4e", 0, 0.25, 0.8926], ["F", "4e", 0, 0.25, 0.354]], "relaxed_in": "r²SCAN", "starting_structure": "a calculated one from the Alexandria database"}, "ground_state": {"method": "r²SCAN", "program": "our DFT code", "energy_above_hull_meV_per_atom": 81, "magnetic_order": "none"}, "notes_on_the_results": {"notes": ["Within 1.5 eV of the Fermi level the density of states, per eV and atom and averaged over about 0.1 eV, is highest (2.02) at the lower end of that range. Within 1.5 eV of the Fermi level it is lowest (0.000) at +1.45 eV."]}, "run_times": {"this_property": ["Our DFT code, r²SCAN single point with density of states (8 atoms, 10×10×10 k-mesh, 17×17×17 k-mesh for the density of states): 29 s on 16 vCPUs (AMD EPYC)."]}}